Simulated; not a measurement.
{"formula": "GeO2", "space_group": "Pbcn", "property": "point defect", "of": {"defect": "O vacancy"}, "method": {"name": "DD-RSH-CAM supercell at one k-point, with the atoms held where r²SCAN left them after a search in PBEsol, and corrected for its size", "program": "VASP 6.6.1, with our DFT code for the band gap and the permittivities, and pydefect 0.10.1 for the correction", "known_error": "Seven anion vacancies' levels were 0.2 eV from measured ones on average."}, "notes": ["Charges from +2 to 0 were calculated, in a supercell of 96 atoms whose images lie 10.1 Å apart. There, at one mean-value k-point, away from Γ, VASP relaxed seven defect structures with PBEsol, and then, with r²SCAN, the best at each charge that the defect held. A relaxation stops, often at its first step in the second functional, once it is predicted to gain under 4 meV more in the first or 8 meV in the second, and that gain is counted. One that runs out of steps may have up to 50 meV left. The size correction (after Kumagai and Oba) uses a static permittivity of 12.0 to 13.7 by axis.", "In our tests on nine oxides of Zn, Cd or main-group metals, DD-RSH-CAM's gap was always wider than the measured one, by 0.7 eV on average. So this gap may be too wide, and levels may lie nearer one edge or both than is given.", "The remaining notes are on the crystal's structure and ground state.", "The gap in r²SCAN is typically 20 to 30% too narrow, by our tests."], "caution": "Some of these results are doubtful; see the notes after them.", "values": {"host_band_gap_eV": 5.25, "stable_charges": [2, 0], "further_charges_may_be_stable": true, "transition_levels": [{"charges": "+2/0", "above_valence_band_eV": 3.93, "below_conduction_band_eV": 1.32}]}, "structure": {"cell": {"a": 4.31, "b": 5.326, "c": 4.771}, "sites": [["Ge", "4c", 0, 0.1578, 0.25], ["O", "8d", 0.2319, 0.1133, 0.5794]], "relaxed_in": "r²SCAN", "starting_structure": "a calculated one from the Materials Project"}, "ground_state": {"method": "r²SCAN", "program": "our DFT code", "energy_above_hull_meV_per_atom": 36, "magnetic_order": "none"}, "notes_on_the_results": {"notes": ["VASP then ran DD-RSH-CAM on three of the defect's structures and on the perfect cell, with the atoms held. Those are the states that were stable in r²SCAN or might become so, and the hybrid hasn't tested any other charge. The valence-band top is the perfect cell's highest level, moved by r²SCAN's step from its k-point to the true top, and the gap of 5.2 eV is DD-RSH-CAM's by our DFT code. DD-RSH-CAM's share of exact exchange falls from 100% at short range to 24% at long range, which is the inverse of the crystal's electronic permittivity, and is half way between at 0.3 Å.", "As the Fermi level rises through the gap, the defect's charge goes from +2 to 0. (+2/0) lies 3.93 eV above the valence-band top and 1.32 eV below the conduction-band bottom. It takes more than one electron at once, but there the charge +1 lies 0.09 eV higher, so near that a negative U isn't shown. No negative state was found to be stable in the gap.", "Counting from the valence-band top, the study from r²SCAN's energies, in HSE06's gap of 4.0 eV, has (+2/0) at 2.79 eV. That puts (+2/0) 1.19 eV below HSE06's conduction-band bottom.", "At a charge of +2, its 3 nearest Ge (at first 1.87 to 1.94 Å away) move about 0.25 Å outwards. At a charge of 0, its 3 nearest Ge (at first 1.87 to 1.94 Å away) move by up to 0.1 Å outwards and 0.2 Å inwards.", "At a charge of +1, DD-RSH-CAM leaves a force of 0.7 eV/Å, net of any in the perfect cell, on an atom of a localised state that misses being stable by 0.09 eV, so that state might gain up to some tenths of an eV by relaxing.", "No run was made at a negative charge, since the search stops where PBEsol shows no level of the defect's own for more electrons, so such a state isn't ruled out.", "The remaining notes are on the crystal's structure and ground state.", "The crystal lies 36 meV per atom above another structure of this formula, one from the Materials Project in space group P4_2/mnm."]}, "run_times": {"this_property": ["Our DFT code, r²SCAN DFPT permittivity and Born charges with their ground state (12 atoms, 150 k-points, further k-points of its own for the field's response): 17 s on 16 vCPUs (AMD EPYC).", "Our DFT code, RPA@r²SCAN dielectric matrix at one q-point with its ground state (12 atoms, 4 k-points, 983 empty bands, 150 eV screening cutoff): 16 s on 16 vCPUs (AMD EPYC).", "Our DFT code, DD-RSH-CAM single point (12 atoms, 108 k-points): 31 s on 16 vCPUs (AMD EPYC).", "Our DFT code, r²SCAN single point (12 atoms, 96 k-points): 5 s on 4 vCPUs (AMD EPYC).", "Our DFT code, HSE06 single point (12 atoms, 108 k-points): 21 s on 16 vCPUs (AMD EPYC).", "Our DFT code, r²SCAN single point with band energies (12 atoms, 216 k-points, bands at 4 k-points): 8 s on 4 vCPUs (AMD EPYC).", "Our DFT code, r²SCAN DFPT Γ-point phonons, permittivity and Born charges with their ground state (12 atoms, 150 k-points, further k-points of its own for the field's response): 25 s on 16 vCPUs (AMD EPYC).", "pydefect, finite-size charge corrections, 8 runs: 2 to 3 s each on 4 vCPUs, summing to 20 s.", "Its runs, timed or not, include those on the perfect crystal, and the semilocal search for the defect's structures."]}}